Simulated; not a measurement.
{"formula": "Mg2NiPt", "space_group": "Fm-3m", "property": "relaxed structure and formation energy", "method": {"name": "r²SCAN", "program": "our DFT code", "known_error": "On magnetic metals in our tests, it missed measured formation enthalpies by 0.08 eV per atom and volumes by 2% on average. Its competing phases and elements may have used any of our builds. Put on one zero, their energies agreed within 0.13 meV per atom in nine of ten, but about one magnetic run in fifty ended in another state."}, "notes": ["A learned potential took the relaxation's first steps, and DFT finished it. No distortion of lower symmetry was looked for, except any that an order of spins or orbitals brings, so the crystal may be unstable against one.", "The values with spin–orbit coupling rest on a further run, with no atom moved and the spins started along c. All the others leave it out. In our tests on six compounds, our DFT code and VASP differed by 0.01 eV per atom on average in the coupling's effect on the formation energy.", "The hull is built from a list of measured and predicted phases of these elements, in the same method. Most of those were relaxed by a learned potential and then loosely by DFT, which in a few left the potential's cell as it was.", "In our tests the cohesive energies of 22 transition metals missed by 0.4 eV per atom on average, and a compound carries its elements' errors in proportion.", "The states at the Fermi level are averaged over about 0.1 eV.", "The formation energy is relative to hcp Mg, ferromagnetic fcc Ni and fcc Pt.", "Our list of phases has no other structure of this formula, so none was compared.", "r²SCAN can give a metal moments that are too large, or that the real one lacks, and can choose the wrong order."], "caution": "Some of these results are doubtful; see the notes after them.", "values": {"formation_energy_eV_per_atom": -0.529, "energy_above_hull_meV_per_atom": 46, "cohesive_energy_eV_per_atom": 3.97, "band_gap_eV": 0.0, "states_at_fermi_level_per_eV_per_atom": 0.34, "unenhanced_sommerfeld_coefficient_mJ_per_K2_per_mol_of_atoms": 0.81, "density_g_per_cm3": 8.55, "volume_Å3_per_atom": 14.69, "magnetic_order": "antiferromagnetic", "kind_of_order_is_decided_in_this_method": false, "net_moment_μB_per_formula_unit": 0.0, "formation_energy_with_spin_orbit_eV_per_atom": -0.51, "band_gap_with_spin_orbit_eV": 0.0, "states_at_fermi_level_with_spin_orbit_per_eV_per_atom": 0.34, "dimensions_of_bonding": 3, "is_polar": false, "nearest_neighbours_Å": {"Mg–Ni": 2.67, "Mg–Pt": 2.67}, "neighbours": {"Mg": "4 Ni at 2.67 Å, 4 Pt at 2.67 Å and 6 Mg at 3.09 Å", "Ni": "8 Mg at 2.67 Å and 6 Pt at 3.09 Å", "Pt": "8 Mg at 2.67 Å and 6 Ni at 3.09 Å"}, "lowest_mixture_of_other_formulas": [{"formula": "Mg3Pt2", "space_group": "C2/c", "share_of_atoms": 0.625, "formation_energy_eV_per_atom": -0.82, "structure_is_from": "our own calculations"}, {"formula": "MgNi2", "space_group": "P6_3/mmc", "share_of_atoms": 0.375, "formation_energy_eV_per_atom": -0.167, "structure_is_from": "the Materials Project"}], "energy_above_that_mixture_meV_per_atom": 46}, "structure": {"cell": {"a": 6.171}, "sites": [["Mg", "8c", 0.25, 0.25, 0.25], ["Ni", "4a", 0, 0, 0], ["Pt", "4b", 0.5, 0.5, 0.5]], "relaxed_in": "r²SCAN", "before_relaxation": {"source": "a calculated one from the Alexandria database", "space_group": "Fm-3m", "cell": {"a": 6.225}, "sites": [["Mg", "8c", 0.25, 0.25, 0.25], ["Ni", "4a", 0, 0, 0], ["Pt", "4b", 0.5, 0.5, 0.5]]}}, "notes_on_the_results": {"notes": ["The relaxed crystal is itself among the listed phases, one built by analogy with a form of Mg₂PdPt.", "The magnetic order is undecided, since the lowest states are too close to rank with confidence.", "In its magnetic order, a distortion strains the crystal by up to 0.5%, which is averaged out in the structure that is given."]}, "run_times": {"relaxation_and_ground_state": ["The learned potential PET-OMat, first guess at the structure, which DFT may not use (4 atoms): 7 s on 4 vCPUs (AMD EPYC).", "Our DFT code, r²SCAN single point, 7 runs: from 5 s (4 atoms, 6×6×6 k-mesh, spin-polarised) to 28 s (16 atoms, 128 k-points, spin-polarised, light settings) on 4 vCPUs (AMD EPYC), summing to 83 s.", "Our DFT code, r²SCAN single point (8 atoms, 2,048 k-points, spin-polarised): 12 s on 16 vCPUs (AMD EPYC).", "Our DFT code, r²SCAN relaxation (4 atoms, 9×9×9 k-mesh, spin-polarised, 5 steps): 12 s on 4 vCPUs (AMD EPYC).", "Our DFT code, r²SCAN relaxation, 3 runs (spin-polarised): from 8 s (4 atoms, 15×15×15 k-mesh, 4 steps) to 19 s (8 atoms, 2,048 k-points, 5 steps) on 16 vCPUs (AMD EPYC), summing to 35 s.", "Our DFT code, r²SCAN single point (8 atoms, 256 k-points, spin-polarised, light settings): 18 s on 4 vCPUs (AMD EPYC).", "Our DFT code, r²SCAN single point with band energies (8 atoms, 2,048 k-points, bands at 186 k-points, spin-polarised): 21 s on 16 vCPUs (AMD EPYC).", "Our DFT code, r²SCAN single point with density of states (8 atoms, 245 k-points, 1,960-point k-mesh for the density of states, spin-polarised): 9 s on 16 vCPUs (AMD EPYC).", "Our DFT code, r²SCAN+SOC single point with density of states (8 atoms, 245 k-points, 1,960-point k-mesh for the density of states): 29 s on 16 vCPUs (AMD EPYC).", "Together these used 36 vCPU-minutes."]}}